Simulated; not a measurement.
{"formula": "Ir5CuGa4", "space_group": "P4/mmm", "property": "plasma frequency and Fermi velocity", "method": {"name": "r²SCAN", "program": "The DFT code and BoltzTraP2 26.3.1", "known_error": "In our tests on 28 metals, its plasma frequencies missed the measured ones by 13% in the median and were mostly too high, most of all in the magnets Fe and FeSn, at 1.7 and 2.6 times the measured."}, "notes": ["BoltzTraP2 interpolated the bands from 2480 irreducible k-points. The sums over the Fermi surface are at 300 K, without spin–orbit coupling. The plasma frequency is Drude's, unscreened. All electrons are taken to have one mean free path λ, which isn't calculated. Correlations that make electrons heavier are left out."], "structure": {"cell": {"a": 3.018, "c": 14.966}, "sites": [["Ir", "1a", 0, 0, 0], ["Ir", "2g", 0, 0, 0.2], ["Ir", "2g", 0, 0, 0.3997], ["Cu", "1d", 0.5, 0.5, 0.5], ["Ga", "2h", 0.5, 0.5, 0.1022], ["Ga", "2h", 0.5, 0.5, 0.3078]], "relaxed_in": "r²SCAN", "starting_structure": "a calculated one from the Alexandria database"}, "values": {"plasma_frequency_eV": 4.94, "rms_fermi_velocity_1e5_m_per_s": 7.09, "resistivity_times_mean_free_path_1e-16_ohm_m2": 14.9, "lowest_plasma_frequency_eV": 3.76, "highest_plasma_frequency_eV": 5.44, "resistivity_times_mean_free_path_along_best_axis_1e-16_ohm_m2": 12.4, "resistivity_times_mean_free_path_along_worst_axis_1e-16_ohm_m2": 25.2}, "ground_state": {"method": "r²SCAN", "program": "dft", "energy_above_hull_meV_per_atom": 36, "magnetic_order": "none"}, "notes_on_the_results": {"notes": ["The plasma frequency is 5.44 eV in the ab plane and 3.76 along c, with a root mean square of 4.94. On their own k-mesh, these sums have 0.25 states per eV and atom at the Fermi level.", "The resistivity times λ is 12.4 × 10⁻¹⁶ Ω m² in the ab plane and 25.2 along c, with a harmonic mean of 14.9."]}, "run_times": {"this_property": ["r²SCAN single point with band energies (10 atoms, 324 k-points, bands at 70 k-points): 15 s on 4 vCPUs (AMD EPYC).", "r²SCAN single point with band energies, 9 runs (10 atoms, 324 k-points): from 10 s (bands at 156 k-points) to 20 s (bands at 1,240 k-points) on 16 vCPUs (AMD EPYC), summing to 2.4 min.", "BoltzTraP2, band interpolation and Boltzmann transport, 5 runs (10 atoms, 11 bands): from 8 s (156 irreducible k-points) to 52 s (2,480 irreducible k-points) on 4 vCPUs, summing to 1.7 min.", "Together these used 46 vCPU-minutes."]}}